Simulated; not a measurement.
{"formula": "KAg2PS4", "space_group": "I-42m", "property": "effective masses", "method": {"name": "r²SCAN without spin–orbit coupling or phonons, as the bare bands' conductivity masses, averaged over each edge's carriers at 300 K", "program": "The DFT code and BoltzTraP2 26.3.1", "known_error": "In our tests against HSE06 with spin–orbit coupling, r²SCAN's mean masses were 8% off for the electrons of 12 semiconductors and 13% off for the holes of nine, which were mostly too light."}, "notes": ["A carrier's mass is the harmonic mean over directions.", "The distance to the next band is the least at one k-point, among the states within 0.1 eV of the edge.", "Coordinates of k are in the reciprocal axes of the conventional cell.", "The remaining notes are on the crystal's structure and ground state.", "r²SCAN puts Cu's and Ag's filled d levels too high, so such a compound's gap is typically 0.6 to 1.1 eV too narrow, and can close."], "structure": {"cell": {"a": 6.632, "c": 8.247}, "sites": [["K", "2a", 0, 0, 0], ["Ag", "4d", 0, 0.5, 0.25], ["P", "2b", 0, 0, 0.5], ["S", "8i", 0.1813, 0.1813, 0.3601]], "relaxed_in": "r²SCAN", "starting_structure": "a measured one from the Crystallography Open Database"}, "values": {"electron_mass_mₑ": 0.27, "electron_masses_by_direction_mₑ": {"in the ab plane": 0.25, "along c": 0.33}, "electron_density_of_states_mass_mₑ": 0.27, "effective_density_of_conduction_states_at_300_K_per_cm3": 3.4e+18, "conduction_bottom_at": "Γ", "distance_to_the_next_conduction_band_eV": 1.75, "hole_mass_mₑ": 0.61, "hole_masses_by_direction_mₑ": {"in the ab plane": 0.6, "along c": 0.64}, "hole_density_of_states_mass_mₑ": 0.59, "effective_density_of_valence_states_at_300_K_per_cm3": 1.1e+19, "valence_top_at": "zone-boundary point k = (0, 0, 1)", "distance_to_the_next_valence_band_eV": 0.89}, "ground_state": {"method": "r²SCAN", "program": "dft", "energy_above_hull_meV_per_atom": 0, "magnetic_order": "none"}, "run_times": {"this_property": ["r²SCAN single point with band energies, 4 runs (8 atoms, 75 k-points): from 14 s (bands at 40 k-points) to 27 s (bands at 152 k-points) on 4 vCPUs (AMD EPYC), summing to 78 s.", "r²SCAN single point with band energies, 2 runs (8 atoms, 75 k-points, bands at 320 k-points): 7 to 13 s each on 16 vCPUs (AMD EPYC).", "BoltzTraP2, band interpolation and Boltzmann transport (8 atoms, 2 bands, 354 irreducible k-points): 17 s on 4 vCPUs (Intel Xeon).", "Together these used 12 vCPU-minutes."]}}